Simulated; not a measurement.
{"formula": "Ru2ZrGa", "space_group": "P4/mmm", "property": "Mössbauer parameters", "of": {"nucleus": "99Ru"}, "method": {"name": "r²SCAN", "program": "dft", "known_error": "In our tests its isomer shifts missed 11 measured ones by 0.06 mm/s on average, of a range of 1.9."}, "notes": ["The parameters are for atoms at rest. Velocities are for the γ ray of 89.4 keV. The coupling is eQVzz, for the excited level's tabulated quadrupole moment Q of +231 mb (Stone, IAEA, INDC(NDS)-0833, 2021).", "The isomer shift is against Ru metal, from the density at the nucleus by a straight line that is fitted to the measured shifts of 11 sites. Four of those are complex ions, which we calculated in salts of our own choice. We haven't compared this nucleus's calculated couplings with measured ones."], "caution": "The crystal's structure or ground state is in some doubt; see the notes after the results.", "structure": {"cell": {"a": 3.181, "c": 6.097}, "sites": [["Ru", "2g", 0, 0, 0.2675], ["Zr", "1c", 0.5, 0.5, 0], ["Ga", "1d", 0.5, 0.5, 0.5]], "relaxed_in": "r²SCAN", "starting_structure": "a calculated one from the Open Quantum Materials Database"}, "values": {"sites": {"Ru": {"isomer_shift_mm_per_s": -0.37, "quadrupole_coupling_mm_per_s": -0.37, "Vzz_1e21_V_per_m2": -4.75, "asymmetry": 0, "Vzz_axis": "along c (towards a neighbouring Ru)"}}}, "ground_state": {"method": "r²SCAN", "program": "dft", "energy_above_hull_meV_per_atom": 35, "magnetic_order": "none"}, "notes_on_the_results": {"notes": ["By Löwdin's projections, Ru's d orbitals hold 7.48 electrons, and dxy + dx²−y² − (dxz + dyz)/2 − dz² is −0.10, with z along the axis of Vzz. These counts move charge from anions to cations, so they compare only between sites with like neighbours, and to about 0.03 electron. A positive imbalance makes Vzz more positive, but uneven p orbitals, which aren't counted, often outweigh it.", "The remaining notes are on the crystal's structure and ground state.", "Another structure of this formula, one from the Materials Project in space group Fm-3m, lies 30 meV per atom below the crystal."]}, "run_times": {"this_property": ["r²SCAN single point with electric field gradients (4 atoms, 16,250 k-points): 9 s on 16 vCPUs (AMD EPYC).", "r²SCAN single point with electric field gradients (4 atoms, 6,084 k-points): 18 s on 4 vCPUs (AMD EPYC).", "r²SCAN single point (4 atoms, 3,388 k-points): 19 s on 4 vCPUs (AMD EPYC).", "Together these used 4.9 vCPU-minutes."]}}